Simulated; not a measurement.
{"formula": "Ru4CuGa5", "space_group": "P4/mmm", "property": "orbital make-up of the electronic states", "method": {"name": "r²SCAN, with Löwdin's projections of the states", "program": "our DFT code", "known_error": "In our tests on 61 crystals, our DFT code and VASP agreed within 0.05 eV on a centre and 1 point on a share nine times in ten, but another choice of orbitals often changes a share by 10 to 60% of itself, and typically moves a centre by 0.1 eV, or by 0.3 for an early metal's d and 0.7 for a metal's p."}, "notes": ["Our DFT code projects the states on free atoms' orbitals, made orthogonal by Löwdin's method, and our own script averages over energy, so counts and shares are approximate.", "A shell's centre is the mean energy of the middle 80% of its filled states, over all its element's atoms, and its marks are the means around their 10% and 90% points. Its count includes its share of the bonds, so a formally empty shell has one too.", "Energies are from the Fermi level, and states are counted down to −12 eV, or −17 for Ga 4s and Ga 4p. A shell may have gaps between its marks, so its centre is a mean and needn't be a level. Weight in a distant band can pull a mark far out, and the centre too.", "Densities of states are of both spins, and are converged to about 5%, except beside narrow peaks and in dips. Those at the Fermi level are averaged over about 0.1 eV, so beside a steep edge they take in its tail.", "The rest of the states lies in shells that aren't named, such as most elements' outer s, or in no orbital, as between the atoms. Most metals' empty p shells aren't projected on, so their neighbours' counts and shares take in part of that weight."], "caution": "The crystal's structure or ground state is in some doubt; see the notes after the results.", "structure": {"cell": {"a": 3.041, "c": 14.535}, "sites": [["Ru", "2g", 0, 0, 0.1923], ["Ru", "2g", 0, 0, 0.3983], ["Cu", "1a", 0, 0, 0], ["Ga", "1d", 0.5, 0.5, 0.5], ["Ga", "2h", 0.5, 0.5, 0.1004], ["Ga", "2h", 0.5, 0.5, 0.2975]], "relaxed_in": "r²SCAN", "starting_structure": "a calculated one from the Alexandria database"}, "values": {"filled_shells": {"Ru 4d": {"electrons_per_atom": 7.5, "centre_eV": -2.12, "lower_mark_eV": -5.1, "upper_mark_eV": -0.4}, "Cu 3d": {"electrons_per_atom": 9.7, "centre_eV": -3.77, "lower_mark_eV": -4.9, "upper_mark_eV": -2.6}, "Ga 4s": {"electrons_per_atom": 1.0, "centre_eV": -7.54, "lower_mark_eV": -9.9, "upper_mark_eV": -4.2}, "Ga 4p": {"electrons_per_atom": 2.1, "centre_eV": -4.16, "lower_mark_eV": -8.3, "upper_mark_eV": -1.2}}, "states_at_the_fermi_level_per_eV_per_atom": 0.59, "mean_states_per_eV_per_atom_in_ranges_from_the_fermi_level": {"−1.5 to 0 eV": 0.93, "−0.3 to 0 eV": 0.71, "0 to 0.3 eV": 0.44, "0 to 1.5 eV": 0.28}, "shares_at_the_fermi_level_percent": {"Ru 4d": 78, "Ga 4p": 13, "Ga 4s": 3, "Cu 3d": 2, "the rest": 4}, "states_at_the_fermi_level_per_eV_per_atom_of_its_element": {"Ru 4d": 1.15, "Cu 3d": 0.11, "Ga 4s": 0.033, "Ga 4p": 0.16}}, "ground_state": {"method": "r²SCAN", "program": "our DFT code", "energy_above_hull_meV_per_atom": 49, "magnetic_order": "ferromagnetic", "kind_of_order_is_decided_in_this_method": false}, "notes_on_the_results": {"notes": ["Within 1.5 eV of the Fermi level the density of states, per eV and atom and averaged over about 0.1 eV, is highest (1.08) at −0.65 eV. It stays above half of that from −2.12 to +0.03 eV, which reaches beyond those 1.5 eV. Within 1.5 eV of the Fermi level it is lowest (0.15) at +1.30 eV.", "The remaining notes are on the crystal's structure and ground state.", "The magnetic order is undecided, since the lowest states are too close to rank with confidence. DFT often gives a metal weak moments that the real one lacks, so this one's may not be real."]}, "run_times": {"this_property": ["Our DFT code, r²SCAN single point with density of states (10 atoms, 432 k-points, 2,420-point k-mesh for the density of states, spin-polarised): 43 s on 16 vCPUs (AMD EPYC)."]}}